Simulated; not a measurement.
{"formula": "CaB2TeO6", "space_group": "R-3", "property": "relaxed structure and formation energy", "method": {"name": "r²SCAN", "program": "dft", "known_error": "On oxides and halides in our tests, it missed measured formation enthalpies by 0.07 eV per atom and volumes by 1% on average. Its competing phases and elements may have used any of our builds. Put on one zero, their energies agreed within 0.13 meV per atom in nine of ten, but about one magnetic run in fifty ended in another state."}, "notes": ["A learned potential took the relaxation's first steps, and DFT finished it. No distortion of lower symmetry was looked for, except any that an order of spins or orbitals brings, so the crystal may be unstable against one.", "The values with spin–orbit coupling rest on a further run, with no atom moved. All the others leave it out.", "The hull is built from a list of measured and predicted phases of these elements, in the same method. Most of those were relaxed by a learned potential and then loosely by DFT, which in a few left the potential's cell as it was.", "Our list of phases has no other structure of this formula, so none was compared.", "The gap in r²SCAN is typically 20 to 30% too narrow, by our tests.", "With spin–orbit coupling a gap in r²SCAN is usually too narrow, so it needn't be nearer the real one than the gap without."], "values": {"formation_energy_eV_per_atom": -2.267, "energy_above_hull_meV_per_atom": 116, "cohesive_energy_eV_per_atom": 5.65, "band_gap_eV": 3.39, "gap_is_direct": false, "least_direct_gap_eV": 3.41, "density_g_per_cm3": 4.02, "volume_Å3_per_atom": 11.8, "magnetic_order": "none", "formation_energy_with_spin_orbit_eV_per_atom": -2.26, "band_gap_with_spin_orbit_eV": 3.26, "least_direct_gap_with_spin_orbit_eV": 3.28, "dimensions_of_bonding": 3, "is_polar": false, "nearest_neighbours_Å": {"B–O": 1.38, "Te–O": 2.19, "Ca–O": 2.37}, "neighbours": {"Ca": "6 O at 2.37 Å [CaO₆ octahedron, angles 86 to 94°]", "B": "3 O at 1.38 Å", "Te": "6 O at 2.19 Å [TeO₆ octahedron]", "O": "1 B at 1.38 Å, 1 Te at 2.19 Å and 1 Ca at 2.37 Å"}, "lowest_mixture_of_other_formulas": [{"formula": "Ca2B6O11", "space_group": "P2_1/c", "share_of_atoms": 0.633, "formation_energy_eV_per_atom": -2.857, "structure_is_from": "the Materials Project"}, {"formula": "CaTe2O5", "space_group": "P2_1/c", "share_of_atoms": 0.267, "formation_energy_eV_per_atom": -1.757, "structure_is_from": "the Materials Project"}, {"formula": "TeO2", "space_group": "P4_32_12", "share_of_atoms": 0.1, "formation_energy_eV_per_atom": -1.056, "structure_is_from": "the Materials Project"}], "energy_above_that_mixture_meV_per_atom": 116}, "structure": {"cell": {"a": 4.964, "c": 16.584}, "sites": [["Ca", "3a", 0, 0, 0], ["B", "6c", 0, 0, 0.2437], ["Te", "3b", 0, 0, 0.5], ["O", "18f", 0.0145, 0.2846, 0.2452]], "relaxed_in": "r²SCAN", "before_relaxation": {"source": "a calculated one from the Open Quantum Materials Database", "space_group": "R-3", "cell": {"a": 4.963, "c": 16.408}, "sites": [["Ca", "3a", 0, 0, 0], ["B", "6c", 0, 0, 0.2441], ["Te", "3b", 0, 0, 0.5], ["O", "18f", 0.0125, 0.2848, 0.2456]]}}, "notes_on_the_results": {"notes": ["Through its 6 O, Ca shares corners with 6 B and 6 Te. Through its 3 O, B shares corners with 3 Ca and 3 Te. Through its 6 O, Te shares corners with 6 Ca and 6 B.", "The formation energy is relative to fcc Ca, α-rhombohedral B, trigonal Te and O₂ molecules.", "No moments survive from a start with parallel spins.", "The band gap is indirect, from a point near k = (0.4, −0.11, 0.44) to the zone-boundary point k = (0.5, 0, 0.5). At their nearest, the two edges' k-points lie 0.27 Å⁻¹ apart. The least direct gap lies at the zone-boundary point k = (0.5, 0, 0.5). Here k is in the reciprocal axes of the conventional cell."]}, "run_times": {"relaxation_and_ground_state": ["The learned potential PET-MAD, first guess at the structure, which DFT may not use (10 atoms): 12 s on 4 vCPUs (AMD EPYC).", "r²SCAN single point, 3 runs (10 atoms): from 5 s (4×4×4 k-mesh) to 9 s (400 k-points) on 4 vCPUs (AMD EPYC), summing to 21 s.", "r²SCAN relaxation (10 atoms, 81 k-points, 6 steps): 9 s on 4 vCPUs (AMD EPYC).", "r²SCAN single point with band energies, 3 runs (10 atoms, 81 k-points): from 7 s (bands at 38 k-points) to 13 s (bands at 139 k-points) on 4 vCPUs (AMD EPYC), summing to 28 s.", "r²SCAN+SOC single point with band energies (10 atoms, 4×4×4 k-mesh, bands at 11 k-points): 13 s on 4 vCPUs (AMD EPYC).", "r²SCAN+SOC single point with band energies (10 atoms, 4×4×4 k-mesh, with a search for the band edges over many further k-points): 8 s on 16 vCPUs (AMD EPYC).", "Together these used 7.7 vCPU-minutes."]}}